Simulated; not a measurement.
{"formula": "C19H15NOS2", "space_group": "P2_1", "property": "effective masses", "method": {"name": "r²SCAN+rVV10 without spin–orbit coupling or phonons, as the bare bands' conductivity masses, averaged over each edge's carriers at 300 K", "program": "The DFT code and BoltzTraP2 26.3.1"}, "notes": ["A carrier's mass is the harmonic mean over directions.", "The distance to the next band is the least at one k-point, among the states within 0.1 eV of the edge.", "A density-of-states mass gives the effective density of states at 300 K, and can lie under the conductivity mass where a band isn't parabolic.", "Values are capped at 50 mₑ. A heavier mass is only rough, and the interpolation's noise can make it far too light.", "Coordinates of k are in the reciprocal axes of the conventional cell.", "The remaining notes are on the crystal's structure and ground state.", "In a crystal of molecules, the gap in r²SCAN+rVV10 was typically 35 to 45% narrower than by G₀W₀ in our tests."], "structure": {"cell": {"a": 8.339, "b": 8.166, "c": 11.984, "beta": 109.04}, "sites": [["C", "2a", 0.0209, 0, 0.1192], ["C", "2a", 0.0342, 0.0575, 0.2444], ["C", "2a", 0.0422, 0.7284, 0.756], ["C", "2a", 0.0478, 0.4207, 0.7116], ["C", "2a", 0.084, 0.4012, 0.6078], ["C", "2a", 0.0859, 0.2963, 0.7959], ["C", "2a", 0.1592, 0.2551, 0.5901], ["C", "2a", 0.1574, 0.1496, 0.7793], ["C", "2a", 0.1931, 0.1309, 0.6743], ["C", "2a", 0.227, 0.7337, 0.8263], ["C", "2a", 0.299, 0.789, 0.9398], ["C", "2a", 0.3191, 0.8589, 0.3401], ["C", "2a", 0.3166, 0.7644, 0.4367], ["C", "2a", 0.3584, 0.7865, 0.2469], ["C", "2a", 0.3496, 0.5975, 0.438], ["C", "2a", 0.3878, 0.619, 0.2474], ["C", "2a", 0.3828, 0.5245, 0.3428], ["C", "2a", 0.4578, 0.2203, 0.1029], ["C", "2a", 0.4786, 0.7817, 0.9804], ["H", "2a", 0.0256, 0.3154, 0.2061], ["H", "2a", 0.0203, 0.7658, 0.6646], ["H", "2a", 0.0548, 0.4974, 0.5415], ["H", "2a", 0.0524, 0.2721, 0.9646], ["H", "2a", 0.1939, 0.2372, 0.5114], ["H", "2a", 0.1876, 0.0551, 0.8462], ["H", "2a", 0.2231, 0.8381, 0.99], ["H", "2a", 0.2518, 0.0183, 0.6591], ["H", "2a", 0.2871, 0.8216, 0.5092], ["H", "2a", 0.3647, 0.8626, 0.1745], ["H", "2a", 0.3485, 0.5241, 0.5132], ["H", "2a", 0.3277, 0.1976, 0.0971], ["H", "2a", 0.4068, 0.3939, 0.3436], ["H", "2a", 0.4162, 0.5627, 0.1739], ["H", "2a", 0.442, 0.3206, 0.9328], ["O", "2a", 0.0648, 0.0765, 0.0459], ["N", "2a", 0.0441, 0.3467, 0.8946], ["S", "2a", 0.2643, 0.0698, 0.3321], ["S", "2a", 0.3828, 0.6707, 0.7699]], "relaxed_in": "r²SCAN+rVV10", "starting_structure": "a measured one from the Crystallography Open Database"}, "values": {"electron_mass_mₑ": 4.4, "electron_masses_by_direction_mₑ": {"along b": 3.2, "at 18° from [101]": 3.6, "at 3° from [10−1]": 10}, "electron_density_of_states_mass_mₑ": 3.6, "effective_density_of_conduction_states_at_300_K_per_cm3": 1.7e+20, "conduction_bottom_at": "zone-boundary point k = (0.5, 0, −0.5)", "distance_to_the_next_conduction_band_eV": 0.11, "hole_mass_mₑ": 13, "hole_masses_by_direction_mₑ": {"at 2° from c": 7.6, "along b": 11, "at 2° from the normal to the bc plane": "over 50"}, "hole_density_of_states_mass_mₑ": 8.9, "effective_density_of_valence_states_at_300_K_per_cm3": 6.7e+20, "valence_top_at": "Γ", "distance_to_the_next_valence_band_eV": 0.0}, "ground_state": {"method": "r²SCAN+rVV10", "program": "dft", "energy_above_hull_meV_per_atom": 183, "magnetic_order": "none"}, "notes_on_the_results": {"notes": ["Holes, whose edge lies at Γ: 7.59 mₑ at 2° from c, 11.2 along b and 58 at 2° from the normal to the bc plane, with a harmonic mean of 12.6. Their density-of-states mass, with all bands and valleys, is 8.92 mₑ. At the edge's own wavevector, the next band lies 0.14 eV lower. Among the states within 0.1 eV of the edge, that vertical distance falls to zero.", "The remaining notes are on the crystal's structure and ground state.", "Its volume ends 5% smaller than in the measured structure from which it began. The calculation leaves out thermal and zero-point expansion."], "on_the_method": {"known_error": "We have no test on crystals of molecules or on bands as narrow as its electrons' and holes', whose masses depend strongly on the functional, and whose real carriers often hop as small polarons."}}, "run_times": {"this_property": ["r²SCAN+rVV10 single point with band energies, 5 runs (76 atoms, 12 k-points): from 34 s (bands at 26 k-points) to 5.0 min (bands at 320 k-points) on 16 vCPUs (AMD EPYC), summing to 11 min.", "BoltzTraP2, band interpolation and Boltzmann transport (76 atoms, 8 bands, 197 irreducible k-points): 3 s on 4 vCPUs (Intel Xeon).", "Together these used 2.8 vCPU-hours."]}}